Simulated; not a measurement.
{"formula": "Ba2LuBiO6", "space_group": "R-3", "property": "band gap", "method": {"name": "HSE06, without phonons or spin–orbit coupling, but for the values that name the coupling", "program": "dft", "known_error": "In our tests on 150 semiconductors to which it gave 1 to 4 eV, HSE06 missed the measured gap by 0.3 eV on average, and was up to about 1 eV too narrow in ionic ones."}, "notes": ["The change that spin–orbit coupling makes to the gap is from HSE06 made self-consistent with it.", "Coordinates of k are in the reciprocal axes of the conventional cell."], "structure": {"cell": {"a": 6.038, "c": 14.723}, "sites": [["Ba", "6c", 0, 0, 0.2502], ["Lu", "3a", 0, 0, 0], ["Bi", "3b", 0, 0, 0.5], ["O", "18f", 0.007, 0.4683, 0.2486]], "relaxed_in": "r²SCAN", "starting_structure": "a calculated one from the Materials Project"}, "values": {"band_gap_eV": 3.38, "gap_type": "indirect", "valence_top_at": "zone-boundary point k = (0.5, 0, 0.5)", "conduction_bottom_at": "Γ", "least_direct_gap_eV": 3.52, "least_direct_gap_at": "Γ", "band_gap_with_spin_orbit_eV": 3.38, "least_direct_gap_with_spin_orbit_eV": 3.56}, "ground_state": {"method": "r²SCAN", "program": "dft", "energy_above_hull_meV_per_atom": 0, "band_gap_eV": 2.28, "band_gap_with_spin_orbit_eV": 2.19, "magnetic_order": "none"}, "run_times": {"this_property": ["HSE06 single point with band energies, 2 runs (10 atoms): 6 s (3×3×3 k-mesh, bands at 1 k-point) and 15 s (4×4×4 k-mesh, bands at 2 k-points) on 16 vCPUs (AMD EPYC).", "HSE06+SOC single point with band energies (10 atoms, 3×3×3 k-mesh, bands at 1 k-point): 47 s on 16 vCPUs (AMD EPYC).", "Together these used 18 vCPU-minutes."]}}